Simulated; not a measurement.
{"formula": "Cu5Au6Ga", "space_group": "P2/m", "property": "Mössbauer parameters", "of": {"nucleus": "197Au"}, "method": {"name": "r²SCAN", "program": "dft", "known_error": "Those of linear gold(I) were 11 to 38% too small, and those of square-planar gold(III) up to 1.9 mm/s off, most of all where the measured one is near zero."}, "notes": ["Spin–orbit coupling is left out, which can move the gradients at and beside Au. In our tests it moved some heavy elements' by next to nothing, and Bi's in Bi₂Se₃ by over half."], "structure": {"cell": {"a": 4.563, "b": 5.776, "c": 7.055, "beta": 107.11}, "sites": [["Cu", "1a", 0, 0, 0], ["Cu", "2m", 0.2659, 0, 0.6628], ["Cu", "2n", 0.2654, 0.5, 0.659], ["Au", "2j", 0.5, 0.2481, 0], ["Au", "4o", 0.2242, 0.2487, 0.3324], ["Ga", "1b", 0, 0.5, 0]], "relaxed_in": "r²SCAN", "starting_structure": "a calculated one from the Alexandria database"}, "values": {"sites": {"Au1": {"isomer_shift_mm_per_s": null, "quadrupole_splitting_mm_per_s": 0.76, "Vzz_1e21_V_per_m2": 6.69, "asymmetry": 0.65, "Vzz_axis": "at 46° to its shortest bond (to Cu)"}, "Au2": {"isomer_shift_mm_per_s": null, "quadrupole_splitting_mm_per_s": -0.6, "Vzz_1e21_V_per_m2": -5.56, "asymmetry": 0.3, "Vzz_axis": "at 60° to its shortest bond (to Cu)"}}}, "ground_state": {"method": "r²SCAN", "program": "dft", "energy_above_hull_meV_per_atom": 13, "magnetic_order": "none"}, "notes_on_the_results": {"notes": ["The parameters are for atoms at rest. Velocities are for the γ ray of 77.3 keV. The splitting has the sign of eQVzz, for the ground level's tabulated quadrupole moment Q of +547 mb (Stone, IAEA, INDC(NDS)-0833, 2021). A site's number counts its element's sites in the structure's order.", "At Au1 the isomer shift comes out as +1.53 mm/s.", "At Au2 the isomer shift comes out as +1.56 mm/s.", "By Löwdin's projections in the DFT code, Au1's d orbitals hold 9.72 electrons, and dxy + dx²−y² − (dxz + dyz)/2 − dz² is +0.01, with z along the axis of Vzz; Au2's d orbitals hold 9.74 electrons, and dxy + dx²−y² − (dxz + dyz)/2 − dz² is −0.01, with z along the axis of Vzz. These counts move charge from anions to cations, so they compare only between sites with like neighbours, and to about 0.03 electron. A positive imbalance makes Vzz more positive, but uneven p orbitals, which aren't counted, often outweigh it.", "The isomer shift is against a source in Pt, from the density at the nucleus by a straight line that is fitted to the measured shifts of 12 sites. It misses those by nearly a fifth of their range, so the shift isn't given as a value."]}, "run_times": {"this_property": ["r²SCAN single point with electric field gradients (12 atoms, 1,050 k-points): 35 s on 16 vCPUs (Intel Xeon).", "r²SCAN single point with electric field gradients on a coarser k-mesh as a check (12 atoms, 528 k-points): 2.2 min on 4 vCPUs (Intel Xeon).", "r²SCAN single point (12 atoms, 480 k-points): 38 s on 16 vCPUs (Intel Xeon).", "Together these used 28 vCPU-minutes."]}}